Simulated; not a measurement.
{"formula": "La2Mg2Sn3", "space_group": "C2/m", "property": "relaxed structure and formation energy", "method": {"name": "r²SCAN", "program": "dft", "known_error": "On alloys and other crystals with few anions or none in our tests, it missed measured formation enthalpies by 0.05 eV per atom and volumes by 1.5% on average. Its competing phases and elements may have used any of our builds. Put on one zero, their energies agreed within 0.13 meV per atom in nine of ten, but about one magnetic run in fifty ended in another state."}, "notes": ["A learned potential took the relaxation's first steps, and DFT finished it. No distortion of lower symmetry was looked for, except any that an order of spins or orbitals brings, so the crystal may be unstable against one.", "The values with spin–orbit coupling rest on a further run, with no atom moved. All the others leave it out.", "The hull is built from a list of measured and predicted phases of these elements, in the same method. Most of those were relaxed by a learned potential and then loosely by DFT, which in a few left the potential's cell as it was.", "The states at the Fermi level are averaged over about 0.1 eV.", "A label such as La1 counts that element's sites, in the structure's order.", "The formation energy is relative to double hcp La, hcp Mg and grey Sn.", "Our list of phases has no other structure of this formula, so none was compared.", "r²SCAN puts grey tin, the reference for Sn, about 0.1 eV per atom too far below white tin, the metal (against the real difference in Mehl et al., arXiv:2010.07168). So a metal's formation energy can be about 0.1 eV too high for each Sn atom, as our fit to measured intermetallics also finds, with a wide scatter. That changes its energy above the hull only where elemental Sn is a competing phase."], "structure": {"cell": {"a": 16.951, "b": 4.724, "c": 13.136, "beta": 126.36}, "sites": [["La", "4i", 0.1004, 0, 0.441], ["La", "4i", 0.2336, 0, 0.8339], ["Mg", "4i", 0.0894, 0, 0.1587], ["Mg", "4i", 0.4552, 0, 0.1783], ["Sn", "4i", 0.1258, 0, 0.9713], ["Sn", "4i", 0.3329, 0, 0.6769], ["Sn", "4i", 0.4162, 0, 0.3725]], "relaxed_in": "r²SCAN", "before_relaxation": {"source": "a calculated one from the Alexandria database", "space_group": "C2/m", "cell": {"a": 16.804, "b": 4.774, "c": 13.118, "beta": 126.81}, "sites": [["La", "4i", 0.0939, 0, 0.4361], ["La", "4i", 0.2343, 0, 0.8329], ["Mg", "4i", 0.0932, 0, 0.1633], ["Mg", "4i", 0.4515, 0, 0.1786], ["Sn", "4i", 0.1271, 0, 0.9712], ["Sn", "4i", 0.3308, 0, 0.6705], ["Sn", "4i", 0.4102, 0, 0.3718]]}}, "values": {"formation_energy_eV_per_atom": -0.638, "energy_above_hull_meV_per_atom": 72, "cohesive_energy_eV_per_atom": 3.65, "band_gap_eV": 0.0, "states_at_fermi_level_per_eV_per_atom": 0.46, "unenhanced_sommerfeld_coefficient_mJ_per_K2_per_mol_of_atoms": 1.09, "density_g_per_cm3": 5.35, "volume_Å3_per_atom": 30.25, "magnetic_order": "none", "formation_energy_with_spin_orbit_eV_per_atom": -0.643, "band_gap_with_spin_orbit_eV": 0.0, "states_at_fermi_level_with_spin_orbit_per_eV_per_atom": 0.47, "dimensions_of_bonding": 3, "is_polar": false, "nearest_neighbours_Å": {"Sn–Sn": 2.83, "Mg–Sn": 2.85, "La–Sn": 3.24}, "neighbours": {"La1": "7 Sn at 3.26 to 3.58 Å and 3 Mg (1 at 3.60 and 2 at 3.67 Å)", "La2": "6 Sn (1 at 3.24, 2 at 3.25 and 3 at 3.35 Å) and 5 Mg (2 at 3.77, 1 at 3.80 and 2 at 3.90 Å)", "Mg1": "4 Sn (1 at 2.87, 2 at 2.93 and 1 at 2.97 Å), 3 Mg (2 at 3.39 and 1 at 3.40 Å) and 3 La (1 at 3.60 and 2 at 3.77 Å)", "Mg2": "4 Sn (2 at 2.85, 1 at 2.90 and 1 at 2.99 Å), 2 Mg at 3.39 Å and 5 La (2 at 3.67, 1 at 3.80 and 2 at 3.90 Å)", "Sn1": "4 Mg (2 at 2.85, 1 at 2.87 and 1 at 2.97 Å) and 3 La (1 at 3.24 and 2 at 3.25 Å)", "Sn2": "3 Mg (1 at 2.90 and 2 at 2.93 Å) and 4 La (1 at 3.26, 1 at 3.35 and 2 at 3.37 Å)", "Sn3": "1 Sn at 2.83 Å, 1 Mg at 2.99 Å and 6 La (2 at 3.35, 2 at 3.53 and 2 at 3.58 Å)"}, "lowest_mixture_of_other_formulas": [{"formula": "La4Mg5Sn6", "space_group": "Cmc2_1", "share_of_atoms": 0.857, "formation_energy_eV_per_atom": -0.69, "structure_is_from": "Alexandria"}, {"formula": "La2Sn3", "space_group": "P-1", "share_of_atoms": 0.143, "formation_energy_eV_per_atom": -0.837, "structure_is_from": "the Materials Project"}], "energy_above_that_mixture_meV_per_atom": 72}, "notes_on_the_results": {"notes": ["No moments survive from a start with parallel spins."]}, "run_times": {"relaxation_and_ground_state": ["The learned potential PET-MAD, first guess at the structure, which DFT may not use (14 atoms): 18 s on 4 vCPUs (AMD EPYC).", "r²SCAN single point (14 atoms, 24 k-points, spin-polarised): 38 s on 4 vCPUs (Intel Xeon).", "r²SCAN single point, 3 runs (14 atoms): from 5 s (108 k-points, light settings) to 12 s (240 k-points) on 16 vCPUs (AMD EPYC), summing to 26 s.", "r²SCAN relaxation (14 atoms, 108 k-points, 7 steps): 29 s on 16 vCPUs (Intel Xeon).", "r²SCAN single point with band energies (14 atoms, 108 k-points, bands at 168 k-points): 19 s on 16 vCPUs (AMD EPYC).", "r²SCAN single point with density of states (14 atoms, 60 k-points, 480-point k-mesh for the density of states): 28 s on 16 vCPUs (Intel Xeon).", "r²SCAN+SOC single point with density of states (14 atoms, 60 k-points, 480-point k-mesh for the density of states): 64 s on 16 vCPUs (AMD EPYC).", "Together these used 48 vCPU-minutes."]}}